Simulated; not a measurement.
{"formula": "C26H18Br4CuN4O2", "space_group": "P-1", "property": "relaxed structure and formation energy", "method": {"name": "r²SCAN+rVV10", "program": "dft", "known_error": "On molecular and organic crystals with hydrogen in our tests, none with a Hubbard U, it put 14 formation energies 0.1 eV per atom below their measured enthalpies, and made volumes 5% too small, on average. Its competing phases and elements may have used any of our builds. Put on one zero, their energies agreed within 0.13 meV per atom in nine of ten, but about one magnetic run in fifty ended in another state."}, "notes": ["The hull is built from a list of measured and predicted phases of these elements, in the same method. Most of those were relaxed by a learned potential and then loosely by DFT, which in a few left the potential's cell as it was.", "In our tests the cohesive energies of 22 transition metals missed by 0.4 eV per atom on average, and a compound carries its elements' errors in proportion.", "The formation energy leaves out zero-point energy, which matters with so much hydrogen, and in our tests those of compounds rich in N–H bonds lay 0.06 to 0.19 eV per atom below their measured enthalpies.", "The cohesive energy is relative to free atoms, and not to free molecules.", "An organic compound can lie far above the hull and still keep, since its bonds change only over high barriers.", "The groups are judged by their atoms' distances, and leave out bonds to metals.", "A label such as N1 counts that element's sites, in the structure's order.", "The formation energy is relative to N₂ molecules, H₂ molecules, fcc Cu, graphite, O₂ molecules and solid Br₂.", "Our list of phases has no other structure of this formula, so none was compared.", "r²SCAN binds monovalent Cu in halides too weakly against divalent Cu and the metal, by 0.3 to 0.5 eV for each Cu atom in our tests against measurement. So it makes the real CuCl, CuBr and CuI unstable, and halides with less Cu too stable.", "Without a U, the gap in r²SCAN+rVV10 of a compound with moments on an open d shell can be several times too narrow.", "r²SCAN+rVV10 can choose the wrong magnetic order, or give one to a crystal that really has none."], "caution": "Some of these results are doubtful; see the notes after them.", "structure": {"cell": {"a": 7.782, "b": 8.926, "c": 9.546, "alpha": 80.36, "beta": 72.08, "gamma": 84.75}, "sites": [["N", "2i", 0.0293, 0.9079, 0.8226], ["N", "2i", 0.2194, 0.4346, 0.1016], ["H", "2i", 0.0948, 0.2529, 0.5453], ["H", "2i", 0.1511, 0.5274, 0.1425], ["H", "2i", 0.189, 0.3987, 0.0172], ["H", "2i", 0.2777, 0.8825, 0.1777], ["H", "2i", 0.2917, 0.89, 0.9595], ["H", "2i", 0.3597, 0.074, 0.5356], ["H", "2i", 0.3699, 0.5792, 0.6443], ["H", "2i", 0.4496, 0.8917, 0.3535], ["H", "2i", 0.4361, 0.2203, 0.9775], ["Cu", "1a", 0, 0, 0], ["C", "2i", 0.0452, 0.1673, 0.3629], ["C", "2i", 0.0941, 0.0674, 0.2585], ["C", "2i", 0.136, 0.1752, 0.4641], ["C", "2i", 0.1465, 0.8014, 0.7653], ["C", "2i", 0.2407, 0.9656, 0.2535], ["C", "2i", 0.2846, 0.0737, 0.4572], ["C", "2i", 0.3054, 0.7389, 0.8021], ["C", "2i", 0.335, 0.9708, 0.3547], ["C", "2i", 0.3651, 0.7948, 0.9071], ["C", "2i", 0.3733, 0.3809, 0.1322], ["C", "2i", 0.4103, 0.6231, 0.7279], ["C", "2i", 0.4327, 0.4321, 0.2411], ["C", "2i", 0.4812, 0.2644, 0.0588], ["O", "2i", 0.1069, 0.7505, 0.6532], ["Br", "2i", 0.13, 0.2357, 0.8431], ["Br", "2i", 0.286, 0.5774, 0.3541]], "relaxed_in": "r²SCAN+rVV10", "before_relaxation": {"source": "a measured one from the Crystallography Open Database", "space_group": "P-1", "cell": {"a": 7.974, "b": 9.06, "c": 9.663, "alpha": 81.39, "beta": 73.78, "gamma": 83.54}, "sites": [["N", "2i", 0.0315, 0.9041, 0.822], ["N", "2i", 0.2229, 0.434, 0.1045], ["H", "2i", 0.0911, 0.243, 0.5357], ["H", "2i", 0.1602, 0.5046, 0.1497], ["H", "2i", 0.1882, 0.3979, 0.0407], ["H", "2i", 0.2713, 0.9045, 0.1869], ["H", "2i", 0.3037, 0.8717, 0.9522], ["H", "2i", 0.3437, 0.0817, 0.5225], ["H", "2i", 0.373, 0.5873, 0.6577], ["H", "2i", 0.4313, 0.9186, 0.3511], ["H", "2i", 0.4479, 0.2283, 0.9911], ["Cu", "1a", 0, 0, 0], ["C", "2i", 0.0397, 0.1688, 0.3638], ["C", "2i", 0.0923, 0.072, 0.2591], ["C", "2i", 0.1286, 0.1772, 0.4661], ["C", "2i", 0.1488, 0.801, 0.7659], ["C", "2i", 0.2373, 0.9732, 0.2539], ["C", "2i", 0.2774, 0.0805, 0.4574], ["C", "2i", 0.3069, 0.7401, 0.8013], ["C", "2i", 0.3302, 0.9814, 0.3535], ["C", "2i", 0.3679, 0.7933, 0.9042], ["C", "2i", 0.3758, 0.3798, 0.1336], ["C", "2i", 0.4093, 0.6257, 0.7277], ["C", "2i", 0.4359, 0.43, 0.2407], ["C", "2i", 0.4816, 0.2655, 0.063], ["O", "2i", 0.1142, 0.7515, 0.6509], ["Br", "2i", 0.1214, 0.2239, 0.8527], ["Br", "2i", 0.2965, 0.5786, 0.3499]]}}, "values": {"formation_energy_eV_per_atom": -0.088, "energy_above_hull_meV_per_atom": 270, "cohesive_energy_eV_per_atom": 5.13, "band_gap_eV": 0.72, "gap_is_direct": false, "least_direct_gap_eV": 0.73, "density_g_per_cm3": 2.14, "volume_Å3_per_atom": 11.3, "magnetic_order": "ferromagnetic", "kind_of_order_is_decided_in_this_method": false, "net_moment_μB_per_formula_unit": 1.0, "covalent_groups_of_non_metals_per_formula_unit": {"C13H9BrN2O": 2}, "dimensions_of_bonding": 0, "is_polar": false, "nearest_neighbours_Å": {"N–H": 1.01, "H–C": 1.08, "N–C": 1.32, "C–O": 1.36, "C–C": 1.37, "C–Br": 1.89, "N–Cu": 1.95, "Cu–Br": 2.47}, "neighbours": {"N1": "2 C at 1.32 and 1.39 Å (106° apart) and 1 Cu at 1.95 Å", "N2": "2 H at 1.01 Å (118° apart) and 1 C at 1.35 Å", "H1, H4, H5, H6, H7, H8 and H9": "1 C at 1.08 to 1.09 Å", "H2": "1 N at 1.01 Å, facing 1 Br at 2.89 Å (N–H···Br 152°)", "H3": "1 N at 1.01 Å, facing 1 Br at 2.55 Å (N–H···Br 164°)", "Cu": "2 N at 1.95 Å (180° apart) and 2 Br at 2.47 Å [CuN₂Br₂ square]", "C1": "1 O at 1.37 Å and 2 C at 1.37 and 1.39 Å", "C2 and C10": "2 C at 1.39 to 1.41 Å and 1 N at 1.35 to 1.39 Å", "C3, C5, C6, C8, C9, C11 and C13": "1 H at 1.08 to 1.09 Å and 2 C at 1.37 to 1.41 Å (C–C–C 115 to 122°)", "C4": "1 N at 1.32 Å, 1 O at 1.36 Å and 1 C at 1.43 Å", "C7": "3 C (2 at 1.40 and 1 at 1.43 Å)", "C12": "2 C at 1.37 and 1.41 Å (123° apart) and 1 Br at 1.89 Å", "O": "2 C at 1.36 and 1.37 Å (106° apart)", "Br1": "1 Cu at 2.47 Å", "Br2": "1 C at 1.89 Å"}, "lowest_mixture_of_other_formulas": [{"formula": "C", "share_of_atoms": 0.464}, {"formula": "NH4Br", "space_group": "P-43m", "share_of_atoms": 0.436, "formation_energy_eV_per_atom": -0.6, "structure_is_from": "the Materials Project"}, {"formula": "H2O", "space_group": "R-3", "share_of_atoms": 0.054, "formation_energy_eV_per_atom": -1.067, "structure_is_from": "the Materials Project"}, {"formula": "CO2", "space_group": "Pa-3", "share_of_atoms": 0.027, "formation_energy_eV_per_atom": -1.384, "structure_is_from": "the Materials Project"}, {"formula": "Cu", "share_of_atoms": 0.018}], "energy_above_that_mixture_meV_per_atom": 270}, "measured": ["Measured at an unlisted temperature: a = 7.974 Å, b = 9.060 Å, c = 9.663 Å, α = 81.39°, β = 73.78° and γ = 83.54° (Wang et al., Dalton transactions, 2015; COD 7034966). The relaxed volume is 6.0% smaller. In the measured cell, the relaxed fractional coordinates put every atom but H within 0.15 Å of its measured place, and every H within 0.28 Å. A measured place of H is often rough, above all where it was found with X-rays, which hardly see H and put it too near the atom that it is bonded to."], "notes_on_the_results": {"notes": ["DFT reaches this structure both by itself and after a learned potential has taken the relaxation's first steps. No distortion of lower symmetry was looked for, except any that an order of spins or orbitals brings, so the crystal may be unstable against one.", "Another state ties with parallel spins, which are shown by convention.", "Its volume ends 6% smaller than in the measured structure from which it began. The calculation leaves out thermal and zero-point expansion.", "The strongest bonds, judged by their lengths, form separate CuC₂₆O₂N₄H₁₈Br₄ groups, and the shortest contact between those is H–H at 2.14 Å. Between atoms other than H it is N–C at 3.20 Å.", "The magnetic order is undecided, since the lowest states are too close to rank with confidence. The spins lie 7.8 Å or more apart and hardly couple, so they would be paramagnetic at all but the lowest temperatures.", "The band gap is indirect, from the zone-boundary point k = (0.5, 0, 0.5) to the zone-boundary point k = (0, 0.5, 0). Both edges of the gap belong to the minority spin. The least direct gap within one spin lies at the zone-boundary point k = (0.5, 0.5, 0). Here k is in the reciprocal axes of the conventional cell."]}, "run_times": {"relaxation_and_ground_state": ["The learned potential PET-MAD, first guess at the structure, which DFT may not use (55 atoms): 32 s on 4 vCPUs (AMD EPYC).", "r²SCAN+rVV10 single point, 16 runs: from 10 s (55 atoms, 24 k-points, light settings) to 3.3 min (55 atoms, 96 k-points, spin-polarised) on 16 vCPUs, summing to 9.6 min.", "r²SCAN+rVV10 relaxation, 7 runs (spin-polarised): from 26 s (55 atoms, 36 k-points, 2 steps) to 2.3 min (55 atoms, 36 k-points, 12 steps) on 16 vCPUs, summing to 8.0 min.", "r²SCAN+rVV10 single point with band energies, 2 runs (55 atoms, 72 k-points, spin-polarised): 57 s (bands at 67 k-points) and 2.7 min (bands at 157 k-points) on 16 vCPUs.", "Together these used 5.7 vCPU-hours."]}}